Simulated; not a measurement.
{"material": "amorphous SiO₂/largely crystalline HfO₂ with an oxide layer of Ti, at 10.9×10¹⁴ cations/cm²", "family": "thinner and thicker dipole layers between amorphous silica and largely crystalline hafnia", "design": {"dopant": "Ti", "codopant": null, "share": 50, "cations": 12}, "added_cations_1e14_per_cm2": {"Ti": 10.88}, "method": "Learned potentials made this structure. NEP89 quenched the two films, and PET-MAD relaxed them, and then, with every mass set to 25 u, melted the middle of the stack at 5000 K, held it at 3200 K for 4.5 ps, cooled it to 1400 K in 9 ps and then to 100 K, and relaxed it. r²SCAN at 500 eV (PAW, Γ point, dipole correction) then relaxed it for up to 12 steps, towards 0.12 eV/Å. Atoms tagged 0 stayed where the potentials put them, and those tagged 2 moved as one body. The undoped stacks' and crystalline oxides' values were calculated beforehand in the DFT code, with the same PAW files. A threshold shift is the vacuum step of a blank, which is the same stack with a layer of HfO₂, less this stack's. The blank's layer has as many cations as this one. What HSE06 adds to the blank is taken from a blank with eight. No cell was tested for whether bonds still join the silica to the hafnia.", "check_against_measurements": "At this dose the method failed its check. With La, Al and Y, mean shifts from the blank were 0.37 V off, where predicting no shift gives 0.29, though the three came out in the measured order. From the stack with no layer, which wasn't the check's zero, they were 0.20 V off. The measured values were interpolated or scaled from other doses, and the other elements and quantities are unchecked at this one. Measured with Ti alone, in other stacks: about +0.25 V for 1 nm of its oxide (Maeng et al., Applied Physics Letters 96, 082905, 2010).", "limits": "There is no silicon channel, gate metal or fixed charge, and the layer was put at the interface by hand. The potentials have no explicit long-range electrostatics. PET-MAD's energies favour large dipoles more than r²SCAN's do, so it probably exaggerates differences between layers. The slab's free faces can set its gap. The melt's height is fixed by an assumed volume for each oxide, which the added thickness mostly repeats.", "note": "This is one small glass. Its step scatters from glass to glass by 0.6 to 1.2 V, depending on the layer, so only the mean of many is a prediction. A state's shares are as the DFT code divides it among the atoms, and another division would give other shares.", "zero_of_the_shifts": "The blank only adds HfO₂ to HfO₂, which should shift nothing, yet its vacuum step lies 0.41 ± 0.05 V from that of the stack with no layer, for an unknown cause. So the zero of these shifts is unsure by about that much, and those from the blank were mostly more negative than the measured ones. This layer's mean shift is negative from the blank and positive from the stack with no layer, so the calculation doesn't show which way it moves a threshold.", "threshold_shift_of_all_cells_V": {"mean": -0.198, "standard_error": 0.073, "cells": 126, "mean_from_the_stack_with_no_layer": 0.211}, "r2SCAN": {"vacuum_step_hafnia_less_silica_eV": -1.599, "slab_gap_eV": 2.675, "highest_filled_state_shares": {"O": 0.95, "Si": 0.0, "Hf": 0.05, "Ti": 0.0}, "lowest_empty_state_shares": {"O": 0.23, "Si": 0.0, "Hf": 0.02, "Ti": 0.75}, "threshold_shift_V": 0.453, "largest_force_left_eV_per_angstrom": 0.103, "dopants": {"Ti": {"effective_coordination_number": 4.67, "oxygen_bond_angstrom": 1.889, "share_of_its_oxygens_on_Si": 0.15, "share_of_its_oxygens_on_Hf": 0.72}}, "Si_O_Si_bridges": 44, "oxygens_on_one_Si": 8, "O_O_bonds": 0}, "structure_from_the_learned_potentials": {"cell_angstrom": [10.5, 10.5, 30.0], "elements": "O Si Si O O Si Si O O Si O O Si O O O O O Si O O O O O O O O O Si O O Si O O O Si Si O O O Si O O O Si O O Si O O Si Si Si O Si O O O O Si O O Si Si Si O Si Si O O O O O O Hf O Hf Hf O O O O Hf Hf O Hf O O O O O O Hf Hf O O Hf Hf O O Hf O O Hf Hf O O O O Hf Hf O O Hf O O Hf O O O O O Hf O O Hf O Hf O Hf O O O O Hf O O O Hf O O O O Hf O O O Ti O O O Ti O O Ti O O O Ti O Ti O O Ti O O Ti O O O Ti Ti O O Ti O O Ti Ti O", "tags": "011101000001011010001111010101010000000011110111101000111001010111011001112211222121221112221211221122122221111211211122121212111222221211221121111111111111111111111111111111111111", "positions_angstrom": [[0.079, 10.281, 7.619], [7.455, 5.484, 13.703], [7.046, 5.773, 10.868], [0.627, 3.434, 9.717], [1.404, 2.57, 7.415], [6.952, 3.327, 9.084], [5.028, 10.358, 6.983], [2.867, 2.865, 5.305], [10.083, 4.404, 7.639], [9.795, 4.608, 6.027], [2.537, 8.238, 8.387], [8.424, 2.965, 9.652], [1.362, 2.436, 5.794], [8.749, 6.919, 17.089], [4.456, 0.498, 10.868], [9.0, 10.304, 5.46], [7.798, 7.119, 10.4], [5.268, 10.115, 8.562], [1.043, 3.939, 8.215], [8.203, 4.44, 5.676], [6.681, 9.581, 10.804], [5.599, 6.191, 11.446], [1.706, 2.523, 13.275], [0.713, 8.954, 10.174], [4.459, 1.349, 6.68], [8.663, 9.197, 9.167], [0.972, 0.906, 5.403], [4.555, 8.288, 10.195], [0.024, 10.211, 5.982], [1.594, 4.88, 12.149], [4.045, 9.175, 6.45], [4.827, 2.078, 11.139], [6.815, 3.069, 7.459], [0.403, 8.743, 5.46], [2.076, 5.134, 7.82], [9.358, 0.05, 8.671], [3.682, 5.298, 8.042], [0.218, 3.483, 5.267], [10.279, 6.094, 5.577], [7.656, 1.917, 5.34], [4.308, 6.781, 10.707], [8.762, 5.34, 14.679], [7.784, 5.064, 12.146], [3.463, 2.993, 11.333], [0.621, 7.326, 6.2], [3.94, 5.637, 9.598], [7.129, 8.405, 18.175], [5.209, 9.761, 10.13], [9.059, 8.982, 11.755], [2.228, 7.192, 5.99], [0.185, 8.974, 11.746], [4.264, 2.882, 6.151], [7.805, 0.562, 6.205], [8.265, 0.832, 7.75], [9.854, 2.53, 10.236], [5.757, 2.538, 9.865], [6.843, 4.892, 9.526], [6.435, 10.212, 6.201], [4.238, 3.925, 7.408], [1.604, 6.415, 11.639], [4.31, 6.599, 7.288], [1.178, 6.473, 10.054], [3.308, 7.849, 6.999], [2.635, 3.689, 12.586], [1.122, 7.796, 9.083], [9.979, 0.964, 9.824], [7.058, 3.302, 5.888], [8.013, 8.703, 10.561], [3.13, 6.908, 11.779], [5.545, 3.432, 5.272], [0.199, 7.421, 7.785], [9.879, 2.477, 11.851], [2.467, 8.817, 20.318], [2.384, 3.273, 17.938], [4.226, 3.733, 23.207], [0.344, 3.736, 24.682], [5.925, 8.957, 20.707], [1.876, 7.37, 16.326], [5.642, 5.488, 22.725], [3.112, 5.483, 22.919], [2.786, 0.232, 24.73], [1.276, 1.527, 16.115], [6.89, 1.982, 24.308], [8.367, 3.674, 19.337], [8.364, 5.483, 22.92], [6.891, 8.981, 24.308], [2.958, 5.672, 16.954], [6.806, 3.729, 20.731], [4.866, 9.296, 19.051], [8.036, 7.231, 24.732], [5.595, 3.736, 24.68], [5.639, 1.986, 22.722], [1.325, 5.094, 18.435], [1.641, 8.98, 24.309], [9.79, 2.034, 18.999], [9.408, 3.533, 21.076], [1.641, 5.482, 24.31], [4.228, 7.233, 23.209], [9.389, 8.944, 18.944], [3.292, 8.118, 17.644], [1.641, 1.982, 24.308], [0.345, 0.236, 24.681], [7.138, 0.069, 20.596], [9.478, 3.733, 23.208], [9.477, 7.234, 23.208], [0.344, 7.237, 24.684], [0.39, 1.986, 22.724], [0.55, 5.617, 16.444], [9.961, 0.184, 20.902], [8.554, 6.98, 19.265], [5.796, 5.581, 20.507], [3.113, 8.982, 22.92], [0.159, 8.811, 16.466], [5.346, 2.849, 14.369], [8.036, 0.231, 24.73], [1.213, 10.261, 18.658], [8.617, 0.406, 19.193], [4.391, 3.703, 21.051], [2.786, 7.23, 24.732], [3.112, 1.984, 22.919], [5.071, 6.633, 18.774], [8.363, 8.983, 22.92], [3.256, 0.064, 19.356], [2.787, 3.732, 24.733], [3.08, 5.38, 19.588], [9.476, 0.234, 23.207], [4.547, 0.2, 21.1], [5.876, 1.911, 20.557], [7.27, 5.396, 19.027], [4.226, 0.233, 23.207], [5.594, 0.237, 24.68], [0.392, 5.487, 22.725], [8.363, 1.984, 22.918], [5.594, 7.236, 24.683], [0.443, 8.869, 20.38], [0.391, 8.986, 22.724], [2.295, 1.578, 20.378], [5.38, 9.443, 16.265], [6.891, 5.482, 24.309], [5.641, 8.986, 22.725], [4.462, 7.26, 21.064], [2.821, 6.668, 14.724], [8.037, 3.732, 24.732], [0.376, 2.174, 20.669], [7.254, 1.955, 18.973], [5.351, 6.9, 15.915], [1.314, 7.098, 18.786], [2.98, 2.225, 16.53], [3.227, 0.509, 17.279], [9.764, 5.199, 18.744], [5.628, 2.218, 12.528], [9.273, 5.289, 16.425], [9.78, 7.328, 20.908], [6.262, 4.635, 14.388], [6.17, 8.214, 14.742], [6.97, 7.034, 13.648], [8.72, 0.306, 17.116], [8.68, 3.541, 16.931], [4.045, 10.055, 15.187], [7.064, 7.25, 20.721], [3.246, 7.233, 19.401], [4.225, 3.585, 16.048], [7.824, 8.905, 15.332], [0.196, 1.542, 13.148], [2.368, 9.318, 15.508], [3.938, 1.35, 14.905], [3.113, 3.247, 19.791], [6.83, 1.914, 15.387], [9.52, 1.678, 14.567], [0.602, 10.313, 12.575], [8.456, 1.882, 16.012], [1.337, 10.362, 16.819], [4.909, 9.185, 13.839], [3.706, 4.21, 13.697], [8.768, 8.828, 16.802], [1.323, 3.852, 20.131], [0.692, 7.546, 12.399], [5.366, 8.024, 17.597], [3.974, 5.489, 15.446], [4.428, 1.952, 19.141]]}, "structure_after_r2SCAN": {"cell_angstrom": [10.5, 10.5, 30.0], "elements": "O Si Si O O Si Si O O Si O O Si O O O O O Si O O O O O O O O O Si O O Si O O O Si Si O O O Si O O O Si O O Si O O Si Si Si O Si O O O O Si O O Si Si Si O Si Si O O O O O O Hf O Hf Hf O O O O Hf Hf O Hf O O O O O O Hf Hf O O Hf Hf O O Hf O O Hf Hf O O O O Hf Hf O O Hf O O Hf O O O O O Hf O O Hf O Hf O Hf O O O O Hf O O O Hf O O O O Hf O O O Ti O O O Ti O O Ti O O O Ti O Ti O O Ti O O Ti O O O Ti Ti O O Ti O O Ti Ti O", "tags": "011101000001011010001111010101010000000011110111101000111001010111011001112211222121221112221211221122122221111211211122121212111222221211221121111111111111111111111111111111111111", "positions_angstrom": [[0.079, 10.281, 7.619], [7.71, 5.28, 13.559], [7.101, 5.725, 10.814], [0.631, 3.435, 9.717], [1.404, 2.57, 7.415], [6.974, 3.31, 9.061], [5.028, 10.358, 6.983], [2.867, 2.865, 5.305], [10.083, 4.404, 7.639], [9.795, 4.608, 6.027], [2.537, 8.238, 8.387], [8.43, 2.955, 9.672], [1.362, 2.436, 5.794], [9.1, 6.656, 16.863], [4.479, 0.424, 10.855], [9.0, 10.304, 5.46], [7.848, 7.088, 10.395], [5.268, 10.115, 8.562], [1.043, 3.939, 8.215], [8.203, 4.44, 5.676], [6.723, 9.552, 10.798], [5.662, 6.118, 11.446], [1.856, 2.461, 13.22], [0.725, 8.907, 10.169], [4.459, 1.349, 6.68], [8.689, 9.185, 9.166], [0.972, 0.906, 5.403], [4.664, 8.207, 10.122], [0.024, 10.211, 5.982], [1.755, 4.847, 12.143], [4.045, 9.175, 6.45], [4.892, 1.999, 11.044], [6.815, 3.069, 7.459], [0.403, 8.743, 5.46], [2.076, 5.134, 7.82], [9.358, 0.05, 8.671], [3.682, 5.298, 8.042], [0.218, 3.483, 5.267], [10.279, 6.094, 5.577], [7.656, 1.917, 5.34], [4.382, 6.733, 10.693], [9.037, 5.044, 14.482], [7.899, 4.893, 11.976], [3.553, 2.932, 11.254], [0.621, 7.326, 6.2], [3.966, 5.594, 9.6], [7.496, 8.15, 17.972], [5.255, 9.705, 10.11], [9.102, 8.946, 11.758], [2.228, 7.192, 5.99], [0.228, 8.904, 11.739], [4.264, 2.882, 6.151], [7.805, 0.562, 6.205], [8.265, 0.832, 7.75], [9.869, 2.523, 10.238], [5.773, 2.473, 9.762], [6.845, 4.882, 9.458], [6.435, 10.212, 6.201], [4.238, 3.925, 7.408], [1.685, 6.38, 11.617], [4.31, 6.599, 7.288], [1.222, 6.433, 10.043], [3.308, 7.849, 6.999], [2.778, 3.624, 12.529], [1.137, 7.761, 9.077], [9.983, 0.959, 9.825], [7.058, 3.302, 5.888], [8.055, 8.672, 10.557], [3.188, 6.943, 11.737], [5.545, 3.432, 5.272], [0.199, 7.421, 7.785], [9.95, 2.446, 11.856], [2.852, 8.537, 20.093], [2.714, 3.024, 17.709], [4.622, 3.433, 22.969], [0.74, 3.436, 24.444], [6.298, 8.666, 20.474], [2.22, 7.132, 16.14], [6.037, 5.188, 22.486], [3.508, 5.183, 22.681], [3.182, -0.068, 24.492], [1.607, 1.273, 15.899], [7.286, 1.682, 24.07], [8.732, 3.392, 19.113], [8.759, 5.183, 22.681], [7.286, 8.681, 24.07], [3.303, 5.435, 16.74], [7.176, 3.438, 20.499], [5.24, 9.045, 18.822], [8.431, 6.931, 24.493], [5.991, 3.436, 24.441], [6.035, 1.686, 22.484], [1.676, 4.833, 18.226], [2.037, 8.68, 24.071], [10.159, 1.735, 18.762], [9.794, 3.234, 20.838], [2.036, 5.182, 24.072], [4.623, 6.933, 22.97], [9.775, 8.656, 18.709], [3.661, 7.868, 17.434], [2.036, 1.682, 24.069], [0.741, -0.064, 24.443], [7.504, -0.221, 20.391], [9.874, 3.433, 22.969], [9.873, 6.934, 22.97], [0.74, 6.937, 24.446], [0.786, 1.686, 22.486], [0.89, 5.351, 16.228], [10.343, -0.113, 20.673], [8.922, 6.701, 19.05], [6.172, 5.298, 20.273], [3.509, 8.682, 22.681], [0.51, 8.569, 16.238], [5.645, 2.648, 14.23], [8.432, -0.069, 24.492], [1.595, 9.974, 18.44], [8.984, 0.106, 19.006], [4.765, 3.421, 20.81], [3.181, 6.93, 24.494], [3.508, 1.684, 22.68], [5.445, 6.386, 18.544], [8.758, 8.683, 22.681], [3.627, -0.208, 19.121], [3.182, 3.432, 24.495], [3.453, 5.103, 19.353], [9.872, -0.066, 22.968], [4.915, -0.083, 20.858], [6.243, 1.625, 20.318], [7.632, 5.119, 18.812], [4.622, -0.067, 22.968], [5.99, -0.063, 24.442], [0.787, 5.187, 22.487], [8.758, 1.684, 22.68], [5.99, 6.936, 24.445], [0.833, 8.568, 20.141], [0.787, 8.686, 22.485], [2.677, 1.311, 20.143], [5.732, 9.254, 16.073], [7.287, 5.182, 24.071], [6.037, 8.686, 22.486], [4.841, 6.973, 20.827], [3.197, 6.497, 14.546], [8.432, 3.432, 24.494], [0.754, 1.881, 20.427], [7.62, 1.658, 18.743], [5.717, 6.731, 15.708], [1.685, 6.84, 18.549], [3.311, 1.997, 16.306], [3.581, 0.283, 17.052], [10.122, 4.933, 18.525], [5.803, 2.13, 12.362], [9.615, 5.027, 16.217], [10.167, 7.036, 20.67], [6.481, 4.487, 14.264], [6.536, 8.064, 14.553], [7.324, 6.85, 13.499], [9.027, 0.021, 16.937], [8.962, 3.312, 16.793], [4.386, 9.851, 14.995], [7.44, 6.967, 20.503], [3.629, 6.964, 19.171], [4.564, 3.357, 15.886], [8.198, 8.719, 15.123], [0.35, 1.475, 13.068], [2.73, 9.079, 15.319], [4.236, 1.146, 14.677], [3.484, 2.984, 19.55], [7.087, 1.687, 15.231], [9.77, 1.548, 14.54], [0.709, 10.236, 12.538], [8.683, 1.646, 15.947], [1.694, 10.119, 16.601], [5.258, 9.01, 13.641], [3.917, 4.065, 13.606], [9.139, 8.576, 16.595], [1.689, 3.57, 19.892], [0.735, 7.474, 12.392], [5.741, 7.792, 17.376], [4.336, 5.285, 15.236], [4.796, 1.69, 18.898]]}, "run_times": ["melt and quench of 2 cells with the learned potential PET-MAD, 64 runs (180 atoms): 2,387 to 5,662 s each on 4 vCPUs (AMD EPYC, Intel Xeon).", "r²SCAN relaxation, 128 runs (180 atoms): 97 to 650 s each on 16 vCPUs (AMD EPYC, Intel Xeon).", "HSE06 single point, 4 runs (180 atoms): 464 to 600 s each on 16 vCPUs (AMD EPYC)."]}